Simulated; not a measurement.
{"formula": "Mg2Co3Si", "space_group": "R-3m", "property": "electric field gradients and quadrupole couplings", "method": {"name": "r²SCAN", "program": "dft", "known_error": "In our tests on 74 crystals, none a known magnet or with a U, 83 quadrupole couplings lay typically 10% from the measured ones, but small ones can be far off, and in four salts with nearly degenerate d orbitals Fe's Mössbauer splittings were mostly 1.6 to 3 times too large."}, "notes": ["The gradients are for atoms at rest. Vzz is the tensor's principal value of largest size. A coupling is the size of eQVzz/h, for the isotope's tabulated quadrupole moment Q (Stone, IAEA, INDC(NDS)-0833, 2021).", "The gradients are those of the magnetic state, whose order, uneven filling of the orbitals or slight distortion can give a site a gradient or an asymmetry that the structure's symmetry forbids. Where it makes a site's atoms differ, the largest is given. An NQR line leaves out the hyperfine field of that order, which would split it.", "The remaining notes are on the crystal's structure and ground state.", "r²SCAN can give a metal moments that are too large, or that the real one lacks, and can choose the wrong order."], "caution": "Some of these results are doubtful; see the notes after them.", "values": {"sites": {"Mg": {"Vzz_1e21_V_per_m2": -0.97, "asymmetry": 0.0, "isotope": "25Mg", "quadrupole_coupling_size_MHz": 4.68, "highest_NQR_line_MHz": 1.4}, "Co": {"Vzz_1e21_V_per_m2": -1.2, "asymmetry": 0.45, "Vzz_axis": "at right angles to c", "isotope": "59Co", "quadrupole_coupling_size_MHz": 12.2, "highest_NQR_line_MHz": 2.56}, "Si": {"Vzz_1e21_V_per_m2": -4.19, "asymmetry": 0.0}}}, "structure": {"cell": {"a": 4.882, "c": 11.549}, "sites": [["Mg", "6c", 0, 0, 0.3775], ["Co", "9d", 0.5, 0, 0.5], ["Si", "3a", 0, 0, 0]], "relaxed_in": "r²SCAN", "starting_structure": "a calculated one, made by putting other elements into a structure from the Materials Project or the Crystallography Open Database and relaxing it with the learned potential PET-OMat"}, "ground_state": {"method": "r²SCAN", "program": "dft", "energy_above_hull_meV_per_atom": 0, "magnetic_order": "antiferromagnetic", "kind_of_order_is_decided_in_this_method": false}, "notes_on_the_results": {"notes": ["By Löwdin's projections, Co's d orbitals hold 7.91 electrons, and dxy + dx²−y² − (dxz + dyz)/2 − dz² is −0.15, with z along the axis of Vzz. These counts move charge from anions to cations, so they compare only between sites with like neighbours, and to about 0.03 electron. A positive imbalance makes Vzz more positive, but uneven p orbitals, which aren't counted, often outweigh it.", "At Mg and Si, a coarser mesh of k-points may change the gradient by up to a quarter, or by 0.04 × 10²¹ V/m² where it is small.", "The remaining notes are on the crystal's structure and ground state.", "The magnetic order is undecided, since the lowest states are too close to rank with confidence."]}, "run_times": {"this_property": ["r²SCAN single point with electric field gradients, 2 runs (12 atoms, spin-polarised): 23 s (675 k-points) and 33 s (1,323 k-points) on 16 vCPUs (AMD EPYC).", "r²SCAN single point (12 atoms, 675 k-points, spin-polarised): 26 s on 16 vCPUs (AMD EPYC).", "Together these used 22 vCPU-minutes."]}}